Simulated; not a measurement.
{"formula": "NbRh4Al5", "space_group": "P4/mmm", "property": "relaxed structure and formation energy", "method": {"name": "r²SCAN", "program": "dft", "known_error": "On alloys and other crystals with few anions or none in our tests, it missed measured formation enthalpies by 0.05 eV per atom and volumes by 1.5% on average. Its competing phases and elements may have used any of our builds. Put on one zero, their energies agreed within 0.13 meV per atom in nine of ten, but about one magnetic run in fifty ended in another state."}, "notes": ["A learned potential took the relaxation's first steps, and DFT finished it. No distortion of lower symmetry was looked for, except any that an order of spins or orbitals brings, so the crystal may be unstable against one.", "The hull is built from a list of measured and predicted phases of these elements, in the same method. Most of those were relaxed by a learned potential and then loosely by DFT, which in a few left the potential's cell as it was.", "In our tests the cohesive energies of 22 transition metals missed by 0.4 eV per atom on average, and a compound carries its elements' errors in proportion.", "The states at the Fermi level are averaged over about 0.1 eV.", "A label such as Rh1 counts that element's sites, in the structure's order.", "The formation energy is relative to bcc Nb, fcc Rh and fcc Al.", "Our list of phases has no other structure of this formula, so none was compared."], "structure": {"cell": {"a": 2.962, "c": 15.836}, "sites": [["Nb", "1a", 0, 0, 0], ["Rh", "2g", 0, 0, 0.2161], ["Rh", "2g", 0, 0, 0.4056], ["Al", "1d", 0.5, 0.5, 0.5], ["Al", "2h", 0.5, 0.5, 0.1226], ["Al", "2h", 0.5, 0.5, 0.3103]], "relaxed_in": "r²SCAN", "before_relaxation": {"source": "a calculated one from the Alexandria database", "space_group": "P4/mmm", "cell": {"a": 2.983, "c": 15.96}, "sites": [["Nb", "1a", 0, 0, 0], ["Rh", "2g", 0, 0, 0.2153], ["Rh", "2g", 0, 0, 0.4054], ["Al", "1d", 0.5, 0.5, 0.5], ["Al", "2h", 0.5, 0.5, 0.1213], ["Al", "2h", 0.5, 0.5, 0.3094]]}}, "values": {"formation_energy_eV_per_atom": -1.003, "energy_above_hull_meV_per_atom": 16, "cohesive_energy_eV_per_atom": 5.62, "band_gap_eV": 0.0, "states_at_fermi_level_per_eV_per_atom": 0.28, "unenhanced_sommerfeld_coefficient_mJ_per_K2_per_mol_of_atoms": 0.66, "density_g_per_cm3": 7.64, "volume_Å3_per_atom": 13.89, "magnetic_order": "none", "dimensions_of_bonding": 3, "is_polar": false, "nearest_neighbours_Å": {"Rh–Al": 2.57, "Nb–Al": 2.86}, "neighbours": {"Nb": "8 Al at 2.86 Å and 4 Nb at 2.96 Å [cuboctahedron]", "Rh1": "8 Al at 2.57 Å and 5 Rh (4 at 2.96 and 1 at 3.00 Å)", "Rh2": "8 Al (4 at 2.57 and 4 at 2.58 Å) and 6 Rh (4 at 2.96, 1 at 2.99 and 1 at 3.00 Å)", "Al1": "8 Rh at 2.57 Å and 6 Al (4 at 2.96 and 2 at 3.00 Å)", "Al2": "4 Rh at 2.57 Å, 4 Nb at 2.86 Å and 5 Al (4 at 2.96 and 1 at 2.97 Å)", "Al3": "8 Rh (4 at 2.57 and 4 at 2.58 Å) and 6 Al (4 at 2.96, 1 at 2.97 and 1 at 3.00 Å)"}, "shortest_distances_of_other_pairs_Å": {"Nb–Rh": 3.42}, "lowest_mixture_of_other_formulas": [{"formula": "RhAl", "space_group": "Pm-3m", "share_of_atoms": 0.7, "formation_energy_eV_per_atom": -1.167, "structure_is_from": "the Materials Project"}, {"formula": "Nb2RhAl3", "space_group": "P6_3/mmc", "share_of_atoms": 0.3, "formation_energy_eV_per_atom": -0.676, "structure_is_by_analogy": true}], "energy_above_that_mixture_meV_per_atom": 16}, "notes_on_the_results": {"notes": ["The relaxed crystal is itself among the listed phases, one from Alexandria.", "No lower state came from starting with parallel or opposed spins.", "Its electrons could fill whole bands, but these overlap the next by at least 1.21 eV."]}, "run_times": {"relaxation_and_ground_state": ["The learned potential PET-MAD, first guess at the structure, which DFT may not use (10 atoms): 14 s on 4 vCPUs (AMD EPYC).", "r²SCAN single point, 6 runs (10 atoms): from 8 s (288 k-points, light settings) to 13 s (288 k-points, spin-polarised, light settings) on 4 vCPUs (AMD EPYC), summing to 66 s.", "r²SCAN single point, 4 runs (20 atoms, 144 k-points, spin-polarised, light settings): 7 to 12 s each on 16 vCPUs (AMD EPYC), summing to 38 s.", "r²SCAN relaxation (10 atoms, 324 k-points, 7 steps): 8 s on 16 vCPUs (AMD EPYC).", "r²SCAN single point with band energies (10 atoms, 507 k-points, bands at 169 k-points): 8 s on 16 vCPUs (AMD EPYC).", "Together these used 20 vCPU-minutes."]}}